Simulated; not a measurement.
{"film": "amorphous ZrSiO₄", "guest": "Rh", "charge": "+1", "method": "Plane-wave PAW DFT in our DFT code, at Γ, in fixed periodic cells with one added atom of the guest. Many starts were proposed by a learned potential, and r²SCAN found every structure here, with a cutoff of 330 eV, coarse grids and a held total spin. Energies are single points at those structures, with a free spin and the program's search for lower electronic states, in r²SCAN, r²SCAN+rVV10 and PBEsol at 570 eV, and in HSE06 and DD-PBE0 at 510 eV. (The cutoffs are smooth, and the program's warnings quote their upper ends, 10% higher.) Another method may prefer another site, spin or path than r²SCAN's. DD-PBE0 is PBE0 with 1/ε∞ of exact exchange, here 0.3. A full shell with a wide gap was tested for a magnetic state only in r²SCAN. There is no spin–orbit coupling, and no thermal or zero-point term. A cell's highest filled and lowest empty Kohn–Sham levels are given where they lie at the guest, shifted for its images, which can put them outside the gap.", "cells": "The film is modelled by 6 periodic cells, with no surface, which were chosen from 8 for a low energy, a wide gap and few dangling bonds. First the learned potential PET-MAD-S 1.6 quenched them from the melt at a median rate of about 70 K/ps, with springs to keep hot anions from pairing. r²SCAN, in an earlier build of our DFT code, then aged each by keeping whichever of over 100 local disturbances lowered it, and r²SCAN+rVV10 relaxed it to zero stress. This record uses 2 of them.", "check_against_measurements": "This film and charge haven't been checked. In the method's main check, which it missed, singly charged ions' barriers in SiO₂ and As₂Se₃ were about a quarter too low. Six looser comparisons were from 56% too low to 31% too high, and four disputed or doubtful measurements were missed by factors of 2 to 9.", "known_errors": "Cells' barriers scatter by a median 21% of their mean. A missed chain leaves a barrier too high, and a missed site too low. Searched twice as hard from another seed, 11 barriers under 2.8 eV moved by a mean of 7% (37% at worst). Higher ones are usually too high: 11 moved by a mean of 12% (39% at worst), mostly downwards. The RPA, at r²SCAN's structures, differed from 113 full shells' barriers by a mean of 4%, and VASP's r²SCAN from 14 barriers by 1%. In cells four times as large, 9 barriers at charge +1 moved by a mean of 1.4%, and 3 other saddles weren't found again. Real films have rarer and deeper traps, and other defects, than a few small cells do.", "film_alone": {"atoms_in_a_cell": {"O": 72, "Si": 18, "Zr": 18}, "density_g_per_cm3": 3.84, "r²SCAN_permittivity_at_Γ_as_a_median_of_three_cells": {"static": 10.43, "optical": 3.29}, "gap_at_Γ_eV": {"r²SCAN": 4.34, "r²SCAN+rVV10": 4.32, "PBEsol": 3.81, "HSE06": 5.51, "DD-PBE0": 6.78}}, "definitions": "A cell's barrier is the highest top on the lowest chain of hops found that takes the guest from its lowest site to a site at least 10 Å away, and counts from the lowest site. The search, in r²SCAN, pulled the guest from the low sites in many directions, ran elastic bands between some of them, converged the saddles that mattered, and relaxed to both sides of each. The other methods were run only at the first site and r²SCAN's one or two highest tops, so they can miss their own highest. It's that atom's own barrier, with no field and no other defect. The charge is the whole cell's, and the barrier has no correction for its images. The film's strain energy is that of its atoms as they stand, with the guest taken away, over the untouched film. Its lasting change compares the last site with the first, each emptied and relaxed. Two of the film's atoms count as bonded up to 0.33 Å over their covalent radii's sum, unless both are Si, Ge, B or P and they share two or more N, O or C neighbours. A bond is listed as broken or made only if their distance also changes by over 0.5 Å, and a metal's contacts with metals, Si or Ge aren't listed.", "this_charge's_mean_energy_over_the_stablest_at_mid-gap_eV": {"r²SCAN": 0.0, "HSE06": 0.0}, "mean_barrier_eV": {"r²SCAN": 1.89, "r²SCAN+rVV10": 1.89, "PBEsol": 1.96, "HSE06": 1.88, "DD-PBE0": 1.87}, "methods_spread_percent_of_r²SCAN's": 5, "methods_agree_on_the_cells'_order": true, "rates": {"about": "log₁₀ of the rate a second of such a move, from each method's mean barrier, with an assumed prefactor of 10¹³ a second, no field, and the film and the charge unchanged. An error of 0.2 eV is 1.5 powers of ten at 400 °C.", "100 °C": {"r²SCAN": -12.5, "r²SCAN+rVV10": -12.5, "PBEsol": -13.5, "HSE06": -12.4, "DD-PBE0": -12.3, "r²SCAN's_slowest_and_fastest_cells": [-13.1, -11.8]}, "400 °C": {"r²SCAN": -1.2, "r²SCAN+rVV10": -1.2, "PBEsol": -1.7, "HSE06": -1.1, "DD-PBE0": -1.0, "r²SCAN's_slowest_and_fastest_cells": [-1.5, -0.7]}}, "by_cell": {"cell 1": {"search": "12 paths that a learned potential proposed, 269 pulls and 21 bands met 167 sites and 35 converged saddles, in 11,528 force calls, of which the last 3,969 gained little or nothing.", "barrier_eV": {"r²SCAN": 1.83, "r²SCAN+rVV10": 1.84, "PBEsol": 1.91, "HSE06": 1.82, "DD-PBE0": 1.79}, "r²SCAN": {"lowest_site": {"film's_bonds_changed": {"broken": {"Zr–O": 2}, "made": {"Zr–O": 1}}, "neighbours_Å": "O 2.06, O 2.07, O 2.09, O 2.09, O 2.61, Zr 2.64", "guest's_Bader_charge_e": 0.57, "cell's_moment_μB": 0, "highest_filled_level": {"over_the_film's_valence_edge_eV": 1.5, "share_on_the_guest": 0.69}, "lowest_empty_level": {"over_the_film's_valence_edge_eV": 3.81, "share_on_the_guest": 0.54}, "film's_strain_energy_eV": 2.08, "atoms_within_3.6_Å_of_the_guest_xyz": "O 1.36 -1.30 -0.86; O 1.16 1.26 1.15; O -1.46 0.97 1.13; O -1.39 -0.78 -1.35; O -1.24 1.93 -1.24; Zr 1.00 -2.26 0.93; Zr -0.01 0.33 2.72; Si -2.33 1.62 -0.07; Zr -0.77 0.54 -2.97; O 0.99 1.83 -2.44; O 1.50 -1.21 2.59; O -1.45 -0.99 2.90; Si -2.57 -1.91 -1.24"}, "highest_top": {"distance_from_the_lowest_site_Å": 5.5, "film's_bonds_changed_since_then": {"broken": {"Zr–O": 1}, "made": {"Zr–O": 5}}, "neighbours_Å": "O 2.00, O 2.04, O 2.09, Zr 2.77", "guest's_Bader_charge_e": 0.59, "cell's_moment_μB": 0.0, "guest's_Hirshfeld_moment_μB": 0.03, "highest_filled_level": {"over_the_film's_valence_edge_eV": 1.34, "share_on_the_guest": 0.73}, "lowest_empty_level": {"over_the_film's_valence_edge_eV": 2.62, "share_on_the_guest": 0.66}, "film's_strain_energy_eV": 1.76, "atoms_within_3.6_Å_of_the_guest_xyz": "O -0.25 -1.93 0.44; O -1.01 1.65 -0.66; O 1.98 -0.63 0.19; O -0.75 -0.39 -2.59; Si -1.58 0.92 -2.04; Zr 0.04 2.23 1.65; O 1.76 0.97 2.28; Zr 1.56 -2.59 -0.44; Si 2.54 -0.30 1.70; Si -1.74 -2.57 0.72; O 1.51 1.94 -2.13; O -2.58 -1.49 1.53; O -1.79 1.89 2.21; O 0.41 -2.76 -2.07; O -3.06 0.38 -1.79"}, "hops": [{"top_eV": 1.16, "top_is": "the highest point of a pull or a band, as no saddle converged", "neighbours_at_the_top_Å": "O 2.05, O 2.06, O 2.38, O 2.52, O 2.63, Zr 2.70", "next_site_eV": 0.58, "neighbours_there_Å": "O 1.98, O 2.01, O 2.30, O 2.30, O 2.62, Zr 2.65", "guest_moves_Å": 2.0, "film's_largest_move_Å": 0.4}, {"top_eV": 1.72, "neighbours_at_the_top_Å": "O 2.01, O 2.19, O 2.34, O 2.37, O 2.48, Zr 2.71", "next_site_eV": 0.74, "neighbours_there_Å": "O 2.04, O 2.04, O 2.13, O 2.16, Zr 2.54", "guest_moves_Å": 4.6, "film's_largest_move_Å": 1.4, "lesser_sites_passed": 3}, {"top_eV": 1.57, "neighbours_at_the_top_Å": "O 2.03, O 2.06, O 2.16, O 2.51, Zr 2.85", "next_site_eV": 0.19, "neighbours_there_Å": "O 2.04, O 2.06, O 2.14, O 2.17", "guest_moves_Å": 4.4, "film's_largest_move_Å": 0.9, "lesser_sites_passed": 4}, {"top_eV": 1.83, "neighbours_at_the_top_Å": "O 2.00, O 2.04, O 2.09, Zr 2.77", "next_site_eV": 0.83, "neighbours_there_Å": "O 2.01, O 2.08, O 2.15, O 2.17, Zr 2.67", "guest_moves_Å": 3.6, "film's_largest_move_Å": 1.0, "lesser_sites_passed": 2}, {"top_eV": 1.5, "neighbours_at_the_top_Å": "O 2.02, O 2.21, O 2.28, O 2.28, Zr 2.76", "next_site_eV": 0.88, "neighbours_there_Å": "O 2.02, O 2.09, O 2.18", "guest_moves_Å": 2.8, "film's_largest_move_Å": 0.5, "lesser_sites_passed": 2}, {"top_eV": 1.32, "neighbours_at_the_top_Å": "O 2.04, O 2.18, O 2.48", "next_site_eV": 1.23, "neighbours_there_Å": "O 2.05, O 2.06, O 2.13, O 2.23, O 2.59", "guest_moves_Å": 5.4, "film's_largest_move_Å": 0.7, "lesser_sites_passed": 5}], "film's_bonds_changed_at_the_end": {"made": {"Zr–O": 4}}, "lasting_change_in_the_film_eV": 0.0}}, "cell 2": {"search": "224 pulls and 14 bands met 108 sites and 16 converged saddles, in 6,385 force calls, of which the last 4,042 gained little or nothing.", "barrier_eV": {"r²SCAN": 1.94, "r²SCAN+rVV10": 1.94, "PBEsol": 2.0, "HSE06": 1.94, "DD-PBE0": 1.96}, "r²SCAN": {"lowest_site": {"film's_bonds_changed": "none", "neighbours_Å": "O 2.02, O 2.05, O 2.08, O 2.08, Zr 2.67", "guest's_Bader_charge_e": 0.5, "cell's_moment_μB": 0, "highest_filled_level": {"over_the_film's_valence_edge_eV": 1.03, "share_on_the_guest": 0.65}, "lowest_empty_level": {"over_the_film's_valence_edge_eV": 3.88, "share_on_the_guest": 0.42}, "film's_strain_energy_eV": 1.3, "atoms_within_3.6_Å_of_the_guest_xyz": "O -0.46 0.01 -1.96; O 0.07 -0.18 2.04; O -1.15 1.72 0.22; O 0.86 -1.85 -0.41; Si -1.35 -1.03 1.93; Zr -2.47 0.35 -0.94; Zr 1.48 -0.78 -2.19; O -2.64 -0.41 1.11; O 2.30 0.86 -1.68; Si -0.20 2.97 -0.09; Si -0.19 -3.01 0.16; O -0.96 -2.53 1.52; Zr 1.14 1.52 2.59; O 0.33 2.84 -1.63; O 1.00 3.05 1.01"}, "highest_top": {"distance_from_the_lowest_site_Å": 8.4, "film's_bonds_changed_since_then": {"broken": {"Zr–O": 2}, "made": {"Zr–O": 1}}, "neighbours_Å": "O 1.99, O 2.13, O 2.18, O 2.36, Zr 2.57", "guest's_Bader_charge_e": 0.59, "cell's_moment_μB": 0.0, "guest's_Hirshfeld_moment_μB": 0.01, "highest_filled_level": {"over_the_film's_valence_edge_eV": 1.08, "share_on_the_guest": 0.72}, "lowest_empty_level": {"over_the_film's_valence_edge_eV": 2.49, "share_on_the_guest": 0.62}, "film's_strain_energy_eV": 1.61, "atoms_within_3.6_Å_of_the_guest_xyz": "O -1.88 -0.64 0.06; O -1.14 1.77 -0.32; O 1.95 0.47 -0.84; O 0.75 -1.73 1.42; Zr 0.21 1.42 -2.13; Zr -1.31 -2.40 0.72; O 0.34 -2.75 -0.83; O 1.65 0.54 2.49; Zr 2.62 1.41 0.98; O -1.38 0.62 -2.74; Si 1.07 -0.91 2.84; O 1.25 2.91 0.67; Zr -2.89 0.42 -1.46; Si -1.58 2.95 0.79"}, "hops": [{"top_eV": 0.76, "neighbours_at_the_top_Å": "O 2.08, O 2.40, O 2.46, O 2.50", "next_site_eV": 0.43, "neighbours_there_Å": "O 2.07, O 2.15, O 2.21, O 2.30", "guest_moves_Å": 4.1, "film's_largest_move_Å": 0.5, "lesser_sites_passed": 2}, {"top_eV": 1.18, "neighbours_at_the_top_Å": "O 1.94, O 2.11, Si 2.40, O 2.50", "next_site_eV": 0.62, "neighbours_there_Å": "O 1.99, O 2.01, O 2.06, O 2.52", "guest_moves_Å": 2.1, "film's_largest_move_Å": 0.5, "lesser_sites_passed": 1}, {"top_eV": 1.31, "neighbours_at_the_top_Å": "O 1.97, O 2.16, Zr 2.55, O 2.57", "next_site_eV": 0.71, "neighbours_there_Å": "O 2.00, O 2.02, O 2.11, Zr 2.54", "guest_moves_Å": 3.1, "film's_largest_move_Å": 0.7, "lesser_sites_passed": 2}, {"top_eV": 1.94, "neighbours_at_the_top_Å": "O 1.99, O 2.13, O 2.18, O 2.36, Zr 2.57", "next_site_eV": 0.87, "neighbours_there_Å": "O 1.99, O 2.09, O 2.18, O 2.25, Zr 2.77", "guest_moves_Å": 2.8, "film's_largest_move_Å": 0.3, "lesser_sites_passed": 3}, {"top_eV": 1.38, "neighbours_at_the_top_Å": "O 2.00, O 2.01, O 2.50, O 2.60", "next_site_eV": 0.43, "neighbours_there_Å": "O 2.00, O 2.07, O 2.08, O 2.13, Zr 2.73", "guest_moves_Å": 1.0, "film's_largest_move_Å": 0.7, "lesser_sites_passed": 1}, {"top_eV": 1.67, "neighbours_at_the_top_Å": "O 1.99, O 2.06, O 2.21, O 2.45, O 2.48", "next_site_eV": 1.12, "neighbours_there_Å": "O 2.00, O 2.00, O 2.04, O 2.24", "guest_moves_Å": 1.8, "film's_largest_move_Å": 0.8, "lesser_sites_passed": 2}], "film's_bonds_changed_at_the_end": "none", "lasting_change_in_the_film_eV": 0.0}}}, "doubts": ["Some of these results are doubtful; see the notes after them."], "notes_on_the_results": {"doubts": ["At the highest top in cell 1, the state in DD-PBE0 has a moment of about 2 μB, but the structure was found with 0."]}, "run_times": ["further relaxations at one charge, in r²SCAN at the searches' cutoff, in our DFT code, 2 runs (109 atoms): 113 to 120 s each on one H100.", "a stretch of the search for hops, in r²SCAN at the searches' cutoff, in our DFT code, 3 runs (109 atoms): 482 to 857 s each on one H100.", "searches for saddles and their ends with a learned potential, and not DFT, 2 runs (109 atoms): 364 to 380 s each on one shared H100.", "saddles from proposed paths, in r²SCAN at the searches' cutoff, in our DFT code (109 atoms): 290 s on one H100.", "bands that could complete a lower chain, in r²SCAN at the searches' cutoff, in our DFT code, 2 runs (109 atoms): 62 to 74 s each on one H100.", "single points in r²SCAN, with the search for lower states, in our DFT code, 6 runs (108 to 109 atoms): 182 to 2,308 s each on 8 vCPUs (AMD EPYC 9755).", "single points in r²SCAN, then r²SCAN+rVV10, then PBEsol, with the search for lower states, in our DFT code, 5 runs (109 atoms): 332 to 1,103 s each on 8 vCPUs (AMD EPYC 9755).", "single points in HSE06, then DD-PBE0, with the search for lower states, in our DFT code, 5 runs (109 atoms): 34 to 85 s each on one H100.", "relaxations of the film with the guest taken out, in r²SCAN at the searches' cutoff, in our DFT code, 2 runs (108 atoms): 197 to 342 s each on 4 vCPUs (AMD EPYC 9755)."]}